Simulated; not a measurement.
{"material": "Zn on ZnO(0001)", "family": "contacts to zinc oxide and gallium oxide", "design": {"semiconductor": "ZnO", "face": "(0001)", "contact": "Zn"}, "name": "Zn on ZnO(0001)", "semiconductor": "ZnO", "semiconductor_face": "(0001)", "contact": "Zn", "contact_structure": "hcp", "contact_space_group": "P6_3/mmc", "spin": "none, so any magnetic order is left out", "terminating_element": null, "segregated_element": null, "method": "Periodic cells of alternating semiconductor and contact, each with two interfaces and its own orientation of the contact, which takes the strain. The learned potential PET-MAD chose each cell's endings and arrangement. Our DFT code then relaxed all but the semiconductor's middle in r²SCAN (PAW, 480 eV). A barrier joins r²SCAN's Fermi level to the bulk's HSE06 band edges through the electrostatic potential in that middle, with spin–orbit coupling in the valence edge. It is the named face's, and the interface energy is the mean of that face's and the opposite one's. The interface energy is against the bulk semiconductor and the strained contact, whose strain energy is the learned potential's, at the chemical potentials given, which are in the middle of any range that is left free, and against the pure element for any added atoms. That with no reservoir has each cell at the potentials that favour it least, of those that the two crystals allow. A relaxation has settled once its forces are under 0.12 eV/Å and the next step promises under 0.03 eV, or once they are under 0.35 eV/Å and two steps have gained under 0.03 eV.", "check_against_measurements": {"summary": "This method failed its comparison with measurements on such contacts. Against published electron barriers of 28 contacts on ZnO and β-Ga₂O₃, it was 0.57 eV off (root mean square), and 0.28 eV too low on average. The difference between two contacts was 0.75 eV off, which is worse than the 0.25 eV of predicting none, as it makes barriers vary with the metal far more than measured ones do. Compounds and interface energies are unchecked. That comparison came before the search was made to favour stoichiometric faces, and a rerun of most of its cases was still worse than predicting none. The calculated gaps of ZnO and β-Ga₂O₃ are only 2.50 and 4.19 eV, against a measured 3.35 (as quoted in Allen's thesis, University of Canterbury, 2008) and 4.88 (as quoted by Mock et al., Physical Review B 96, 245205, 2017), so hole barriers are probably too low. So these values are this method's, and aren't known to be a real contact's.", "properties": {}}, "notes": ["on this polar face the barrier is rough, as the potential's slope in the semiconductor's middle is followed in a straight line to the face", "every interface is clean and at 0 K; the search lets the outer 3 to 4 Å of each crystal mix, which for a reactive metal can take up most or all of the contact, as that may be only 11 Å thick", "the search is short and can miss the lowest arrangement, and the barriers have no image lowering or band bending", "the k-mesh is shifted to leave out the zone's centre, so states at a band's very edge aren't sampled; a negative barrier means that the Fermi level lies in the band, and its size is rough", "VASP supplied the band edges' small steps from the k-mesh to the true extrema, and the spin–orbit shift", "in choosing the cells, any more or less O than a stoichiometric face has was priced at whichever end of the semiconductor's range of chemical potentials favours it least", "the search could add or remove outer atoms, so the element that meets the contact needn't be the one that usually ends this face"], "caution": "Some of these results are doubtful; see the notes after them.", "electron_barrier_eV": -0.02, "hole_barrier_eV": 2.52, "hse06_band_gap_eV": 2.5, "interface_energy_J_per_m2": 0.69, "interface_energy_with_no_reservoir_J_per_m2": 0.69, "values_are": "means over the cells", "cells_without_a_result": 0, "barrier_standard_error_eV": 0.14, "barrier_standard_error_is": "from the 0.27 eV by which such a contact's cells usually scatter", "chemical_potentials_against_the_elements_eV": {"Zn": 0.0, "O": -3.27}, "cells": [{"contact_face": "(0001)", "contact_strains_percent": [-5.9, -5.9], "area_angstrom2": 63.6, "formula": "O63Zn135", "electron_barrier_eV": -0.2, "hole_barrier_eV": 2.7, "interface_energy_J_per_m2": 0.65, "rough_electron_barrier_at_the_opposite_face_eV": 0.15, "k_mesh": [4, 4, 1], "largest_force_eV_per_angstrom": 0.074, "relaxation_settled": true, "thickest_mixed_layer_angstrom": 0.0, "contact_atoms": 72, "contact_atoms_over_3.6_angstrom_from_the_semiconductors": 50, "structure_from_the_learned_potential": {"lattice_angstrom": [[-1.619, 8.415, 0.0], [-6.478, -5.61, 0.0], [3.541, 0.599, 40.377]], "species": ["Zn", "Zn", "Zn", "Zn", "Zn", "Zn", "Zn", "Zn", "Zn", "Zn", "Zn", "Zn", "Zn", "Zn", "Zn", "Zn", "Zn", "Zn", "Zn", "Zn", "Zn", "Zn", "Zn", "Zn", "O", "O", "O", "O", "O", "O", "O", "Zn", "Zn", "Zn", "Zn", "Zn", "Zn", "Zn", "O", "O", "O", "O", "O", "O", "O", "Zn", "Zn", "Zn", "Zn", "Zn", "Zn", "Zn", "O", "O", "O", "O", "O", "O", "O", "Zn", "Zn", "Zn", "Zn", "Zn", "Zn", "Zn", "O", "O", "O", "O", "O", "O", "O", "Zn", "Zn", "Zn", "Zn", "Zn", "Zn", "Zn", "O", "O", "O", "O", "O", "O", "O", "Zn", "Zn", "Zn", "Zn", "Zn", "Zn", "Zn", "O", "O", "O", "O", "O", "O", "O", "Zn", "Zn", "Zn", "Zn", "Zn", "Zn", "Zn", "O", "O", "O", "O", "O", "O", "O", "Zn", "Zn", "Zn", "Zn", "Zn", "Zn", "Zn", "O", "O", "O", "O", "O", "O", "O", "Zn", "Zn", "Zn", "Zn", "Zn", "Zn", "Zn", "O", "O", "O", "O", "O", "Zn", "O", "O", "Zn", "Zn", "Zn", "Zn", "Zn", "Zn", "Zn", "Zn", "Zn", "Zn", "Zn", "Zn", "Zn", "Zn", "Zn", "Zn", "Zn", "Zn", "Zn", "Zn", "Zn", "Zn", "Zn", "Zn", "Zn", "Zn", "Zn", "Zn", "Zn", "Zn", "Zn", "Zn", "Zn", "Zn", "Zn", "Zn", "Zn", "Zn", "Zn", "Zn", "Zn", "Zn", "Zn", "Zn", "Zn", "Zn", "Zn", "Zn", "Zn", "Zn", "Zn", "Zn", "Zn", "Zn"], "cartesian_positions_angstrom": [[-2.508, 0.86, -16.263], [-1.136, 5.824, -16.277], [-6.092, 4.56, -16.23], [-3.496, -1.398, -16.254], [-5.162, 0.5, -16.228], [-5.969, -1.884, -16.231], [-3.511, 5.175, -16.222], [-4.352, 2.797, -16.185], [-1.881, 3.25, -16.184], [-0.288, 1.509, -14.984], [-2.8, 7.424, -14.991], [-6.675, 2.295, -14.998], [-4.866, -0.935, -13.975], [-3.251, 3.743, -13.95], [-4.079, 1.414, -13.935], [-0.82, 4.195, -13.935], [-4.848, 5.624, -13.944], [-5.404, -3.074, -12.7], [-5.407, 3.192, -12.697], [-6.442, 0.607, -12.701], [-2.74, -0.338, -12.708], [-2.639, 5.884, -12.706], [-1.691, 2.141, -12.702], [0.002, -0.0, -12.706], [-3.163, 5.622, -10.793], [-4.905, 2.867, -10.788], [-1.65, 2.734, -10.792], [-6.447, 0.073, -10.771], [-4.936, -2.813, -10.772], [-3.193, -0.062, -10.776], [-1.62, 8.416, -10.692], [-4.84, 4.754, -10.177], [-3.317, 1.845, -10.178], [-1.562, 4.619, -10.179], [-4.859, -0.935, -10.172], [-6.517, -3.753, -10.034], [-6.471, 1.91, -10.032], [-1.59, -0.961, -10.035], [-4.848, 4.695, -8.2], [-3.258, 1.868, -8.201], [-1.606, 4.658, -8.201], [-4.857, -0.934, -8.193], [-6.474, 1.874, -8.094], [-1.616, -0.938, -8.096], [-6.481, -3.738, -8.095], [-3.257, 0.008, -7.515], [-4.841, -2.793, -7.515], [-6.475, -0.02, -7.515], [-1.65, 2.801, -7.514], [-3.219, 5.586, -7.514], [-4.845, 2.834, -7.515], [-1.62, 8.415, -7.458], [-4.853, -2.801, -5.548], [-6.478, -0.004, -5.548], [-3.244, 0.004, -5.548], [-4.853, 2.812, -5.549], [-0.0, 0.001, -5.503], [-1.627, 2.808, -5.549], [-3.237, 5.604, -5.549], [-6.478, -3.729, -4.903], [-1.619, 4.674, -4.899], [-4.859, -0.935, -4.9], [-6.469, 1.866, -4.903], [-1.629, -0.94, -4.903], [-3.241, 1.87, -4.899], [-4.858, 4.677, -4.899], [-6.478, -3.74, -2.929], [-1.619, 4.675, -2.929], [-4.858, -0.935, -2.929], [-6.478, 1.87, -2.929], [-1.619, -0.935, -2.929], [-3.239, 1.87, -2.929], [-4.858, 4.675, -2.929], [-4.858, -2.805, -2.296], [-6.478, 0.0, -2.296], [-3.239, 0.0, -2.296], [-4.858, 2.805, -2.296], [0.0, 0.0, -2.296], [-1.619, 2.805, -2.296], [-3.239, 5.61, -2.296], [-4.858, -2.805, -0.316], [-6.478, 0.0, -0.316], [-3.239, 0.0, -0.316], [-4.858, 2.805, -0.316], [0.0, 0.0, -0.316], [-1.619, 2.805, -0.316], [-3.239, 5.61, -0.316], [-6.478, -3.74, 0.316], [-1.619, 4.675, 0.316], [-4.858, -0.935, 0.316], [-6.478, 1.87, 0.316], [-1.619, -0.935, 0.316], [-3.239, 1.87, 0.316], [-4.858, 4.675, 0.316], [-6.478, -3.74, 2.296], [-1.619, 4.675, 2.296], [-4.858, -0.935, 2.296], [-6.478, 1.87, 2.296], [-1.619, -0.935, 2.296], [-3.239, 1.87, 2.296], [-4.858, 4.675, 2.296], [-4.858, -2.805, 2.929], [-6.478, 0.0, 2.929], [-3.239, 0.0, 2.929], [-4.858, 2.805, 2.929], [0.0, 0.0, 2.929], [-1.619, 2.805, 2.929], [-3.239, 5.61, 2.929], [-4.849, -2.808, 4.918], [-6.477, -0.002, 4.92], [-3.238, -0.0, 4.918], [-4.857, 2.813, 4.919], [-0.0, -0.0, 4.918], [-1.617, 2.804, 4.918], [-3.245, 5.605, 4.919], [-6.472, -3.738, 5.513], [-1.624, 4.675, 5.517], [-4.856, -0.941, 5.518], [-6.473, 1.871, 5.512], [-1.619, -0.94, 5.515], [-3.241, 1.87, 5.513], [-4.858, 4.674, 5.548], [-6.469, -3.731, 7.509], [-3.243, 1.865, 7.509], [-6.464, 1.873, 7.507], [-1.629, 4.677, 7.517], [-4.854, -0.946, 7.516], [-1.612, -0.944, 7.513], [-4.858, 4.676, 7.556], [-3.234, 5.614, 8.131], [-4.853, 2.796, 8.122], [-3.233, -0.005, 8.088], [-6.47, -5.606, 8.078], [-4.866, -2.803, 8.139], [-6.476, -0.001, 8.075], [-1.621, 2.799, 8.085], [-6.469, -5.602, 10.069], [-3.222, -0.01, 10.089], [-6.484, -0.005, 10.074], [-1.629, 2.796, 10.082], [-4.852, 2.796, 10.149], [-4.867, 4.669, 10.715], [-3.24, 5.614, 10.17], [-4.87, -2.796, 10.172], [-1.6, -0.91, 10.773], [-4.842, -0.898, 10.768], [-6.499, 1.872, 10.761], [-3.226, 1.845, 10.787], [-1.608, 4.64, 10.743], [-6.509, -3.745, 10.799], [-6.46, 0.061, 12.805], [-1.589, 7.553, 13.1], [-1.601, 1.016, 12.967], [-3.254, 2.869, 13.343], [-5.666, 2.414, 13.291], [-4.823, -1.805, 13.283], [-4.032, 0.517, 13.18], [-2.451, 5.222, 13.242], [-0.805, 3.374, 13.312], [-5.653, -4.107, 13.332], [-2.365, -1.312, 13.541], [-4.848, 4.74, 13.845], [-5.457, 0.994, 15.576], [-7.113, 2.864, 15.588], [-2.282, 3.825, 15.676], [-3.84, -0.867, 15.677], [-0.675, 1.935, 15.695], [-3.851, 5.666, 16.238], [-1.406, 6.151, 16.133], [-4.72, -3.249, 16.211], [-6.278, -1.325, 16.181], [-3.09, 1.471, 16.328], [-1.43, -0.382, 16.237], [-4.728, 3.292, 16.429], [-5.775, -4.036, 19.487], [-6.471, 0.147, 18.484], [-0.874, 3.4, 18.492], [-1.652, 1.058, 18.564], [-2.436, -1.329, 18.597], [-1.59, 7.63, 18.459], [-2.406, 5.256, 19.518], [-3.291, 2.905, 18.687], [-4.056, 0.483, 19.466], [-4.87, -1.773, 18.485], [-4.914, 4.763, 18.745], [-5.724, 2.422, 19.083], [-4.566, -3.128, 21.827], [-5.389, 1.059, 21.78], [-6.204, -1.296, 20.833], [-0.523, 1.99, 21.826], [-1.323, -0.352, 20.853], [-6.992, 2.923, 21.787], [-1.32, 6.2, 21.773], [-2.125, 3.849, 21.899], [-2.934, 1.521, 21.772], [-3.772, -0.813, 21.821], [-3.764, 5.758, 21.84], [-4.525, 3.433, 21.206]]}, "structure_relaxed_in_r2scan": {"lattice_angstrom": [[-1.619, 8.415, 0.0], [-6.478, -5.61, 0.0], [3.535, 0.588, 40.437]], "species": ["Zn", "Zn", "Zn", "Zn", "Zn", "Zn", "Zn", "Zn", "Zn", "Zn", "Zn", "Zn", "Zn", "Zn", "Zn", "Zn", "Zn", "Zn", "Zn", "Zn", "Zn", "Zn", "Zn", "Zn", "O", "O", "O", "O", "O", "O", "O", "Zn", "Zn", "Zn", "Zn", "Zn", "Zn", "Zn", "O", "O", "O", "O", "O", "O", "O", "Zn", "Zn", "Zn", "Zn", "Zn", "Zn", "Zn", "O", "O", "O", "O", "O", "O", "O", "Zn", "Zn", "Zn", "Zn", "Zn", "Zn", "Zn", "O", "O", "O", "O", "O", "O", "O", "Zn", "Zn", "Zn", "Zn", "Zn", "Zn", "Zn", "O", "O", "O", "O", "O", "O", "O", "Zn", "Zn", "Zn", "Zn", "Zn", "Zn", "Zn", "O", "O", "O", "O", "O", "O", "O", "Zn", "Zn", "Zn", "Zn", "Zn", "Zn", "Zn", "O", "O", "O", "O", "O", "O", "O", "Zn", "Zn", "Zn", "Zn", "Zn", "Zn", "Zn", "O", "O", "O", "O", "O", "O", "O", "Zn", "Zn", "Zn", "Zn", "Zn", "Zn", "Zn", "O", "O", "O", "O", "O", "Zn", "O", "O", "Zn", "Zn", "Zn", "Zn", "Zn", "Zn", "Zn", "Zn", "Zn", "Zn", "Zn", "Zn", "Zn", "Zn", "Zn", "Zn", "Zn", "Zn", "Zn", "Zn", "Zn", "Zn", "Zn", "Zn", "Zn", "Zn", "Zn", "Zn", "Zn", "Zn", "Zn", "Zn", "Zn", "Zn", "Zn", "Zn", "Zn", "Zn", "Zn", "Zn", "Zn", "Zn", "Zn", "Zn", "Zn", "Zn", "Zn", "Zn", "Zn", "Zn", "Zn", "Zn", "Zn", "Zn"], "cartesian_positions_angstrom": [[-2.53, 0.872, -16.269], [-1.163, 5.843, -16.301], [-6.126, 4.558, -16.247], [-3.539, -1.394, -16.25], [-5.193, 0.508, -16.205], [-6.006, -1.892, -16.22], [-3.534, 5.213, -16.224], [-4.381, 2.82, -16.168], [-1.915, 3.276, -16.18], [-0.308, 1.521, -14.95], [-2.817, 7.418, -14.948], [-6.705, 2.312, -15.02], [-4.848, -0.934, -13.936], [-3.232, 3.744, -13.897], [-4.037, 1.416, -13.903], [-0.802, 4.183, -13.919], [-4.835, 5.635, -13.924], [-5.388, -3.094, -12.711], [-5.41, 3.201, -12.706], [-6.462, 0.608, -12.705], [-2.693, -0.324, -12.694], [-2.608, 5.892, -12.709], [-1.655, 2.138, -12.674], [0.044, -0.007, -12.695], [-3.155, 5.626, -10.779], [-4.904, 2.871, -10.777], [-1.64, 2.736, -10.759], [-6.439, 0.084, -10.753], [-4.934, -2.81, -10.755], [-3.18, -0.059, -10.757], [-1.62, 8.421, -10.666], [-4.836, 4.76, -10.194], [-3.315, 1.85, -10.191], [-1.552, 4.629, -10.191], [-4.852, -0.93, -10.192], [-6.505, -3.748, -10.026], [-6.466, 1.918, -10.031], [-1.583, -0.961, -10.028], [-4.848, 4.697, -8.197], [-3.257, 1.87, -8.194], [-1.604, 4.663, -8.194], [-4.855, -0.931, -8.187], [-6.473, 1.88, -8.079], [-1.614, -0.937, -8.078], [-6.48, -3.736, -8.074], [-3.257, 0.012, -7.525], [-4.837, -2.787, -7.526], [-6.472, -0.018, -7.527], [-1.65, 2.806, -7.525], [-3.218, 5.585, -7.524], [-4.842, 2.838, -7.524], [-1.617, 8.418, -7.46], [-4.851, -2.799, -5.543], [-6.477, -0.004, -5.544], [-3.243, 0.006, -5.543], [-4.852, 2.814, -5.544], [0.001, 0.002, -5.494], [-1.627, 2.809, -5.544], [-3.235, 5.604, -5.543], [-6.477, -3.726, -4.911], [-1.617, 4.675, -4.907], [-4.857, -0.933, -4.908], [-6.466, 1.866, -4.911], [-1.628, -0.939, -4.911], [-3.24, 1.872, -4.907], [-4.857, 4.679, -4.906], [-6.478, -3.74, -2.929], [-1.619, 4.675, -2.929], [-4.858, -0.935, -2.929], [-6.478, 1.87, -2.929], [-1.619, -0.935, -2.929], [-3.239, 1.87, -2.929], [-4.858, 4.675, -2.929], [-4.858, -2.805, -2.296], [-6.478, 0.0, -2.296], [-3.239, 0.0, -2.296], [-4.858, 2.805, -2.296], [0.0, 0.0, -2.296], [-1.619, 2.805, -2.296], [-3.239, 5.61, -2.296], [-4.858, -2.805, -0.316], [-6.478, 0.0, -0.316], [-3.239, 0.0, -0.316], [-4.858, 2.805, -0.316], [0.0, 0.0, -0.316], [-1.619, 2.805, -0.316], [-3.239, 5.61, -0.316], [-6.478, -3.74, 0.316], [-1.619, 4.675, 0.316], [-4.858, -0.935, 0.316], [-6.478, 1.87, 0.316], [-1.619, -0.935, 0.316], [-3.239, 1.87, 0.316], [-4.858, 4.675, 0.316], [-6.478, -3.74, 2.296], [-1.619, 4.675, 2.296], [-4.858, -0.935, 2.296], [-6.478, 1.87, 2.296], [-1.619, -0.935, 2.296], [-3.239, 1.87, 2.296], [-4.858, 4.675, 2.296], [-4.858, -2.805, 2.929], [-6.478, 0.0, 2.929], [-3.239, 0.0, 2.929], [-4.858, 2.805, 2.929], [0.0, 0.0, 2.929], [-1.619, 2.805, 2.929], [-3.239, 5.61, 2.929], [-4.848, -2.806, 4.905], [-6.474, -0.0, 4.908], [-3.237, 0.002, 4.907], [-4.853, 2.816, 4.906], [0.003, 0.002, 4.906], [-1.615, 2.809, 4.907], [-3.242, 5.609, 4.906], [-6.469, -3.735, 5.52], [-1.622, 4.68, 5.525], [-4.854, -0.939, 5.526], [-6.469, 1.874, 5.519], [-1.616, -0.937, 5.522], [-3.238, 1.874, 5.521], [-4.855, 4.679, 5.554], [-6.46, -3.728, 7.5], [-3.238, 1.875, 7.503], [-6.457, 1.876, 7.499], [-1.629, 4.686, 7.508], [-4.85, -0.943, 7.508], [-1.608, -0.939, 7.503], [-4.853, 4.684, 7.543], [-3.234, 5.622, 8.161], [-4.849, 2.807, 8.146], [-3.229, 0.001, 8.104], [-6.464, -5.603, 8.098], [-4.858, -2.799, 8.166], [-6.472, 0.003, 8.094], [-1.611, 2.807, 8.1], [-6.448, -5.591, 10.07], [-3.21, -0.004, 10.083], [-6.476, -0.005, 10.073], [-1.612, 2.81, 10.076], [-4.843, 2.808, 10.145], [-4.855, 4.676, 10.796], [-3.238, 5.636, 10.174], [-4.856, -2.792, 10.167], [-1.586, -0.89, 10.789], [-4.831, -0.893, 10.79], [-6.48, 1.876, 10.781], [-3.214, 1.857, 10.777], [-1.611, 4.656, 10.75], [-6.491, -3.733, 10.813], [-6.472, 0.073, 12.805], [-1.615, 7.572, 13.054], [-1.624, 1.039, 12.898], [-3.266, 2.896, 13.26], [-5.693, 2.418, 13.359], [-4.831, -1.774, 13.29], [-4.055, 0.546, 13.187], [-2.431, 5.246, 13.302], [-0.818, 3.379, 13.312], [-5.683, -4.093, 13.366], [-2.362, -1.264, 13.603], [-4.854, 4.767, 13.66], [-5.429, 0.992, 15.581], [-7.108, 2.859, 15.574], [-2.27, 3.795, 15.66], [-3.828, -0.859, 15.711], [-0.658, 1.934, 15.71], [-3.843, 5.645, 16.122], [-1.391, 6.136, 16.122], [-4.692, -3.253, 16.168], [-6.276, -1.34, 16.214], [-3.067, 1.477, 16.386], [-1.416, -0.388, 16.24], [-4.71, 3.291, 16.451], [-5.803, -4.05, 19.509], [-6.488, 0.138, 18.46], [-0.914, 3.387, 18.553], [-1.68, 1.032, 18.61], [-2.458, -1.381, 18.588], [-1.613, 7.612, 18.43], [-2.444, 5.256, 19.503], [-3.322, 2.876, 18.79], [-4.096, 0.421, 19.407], [-4.908, -1.823, 18.462], [-4.95, 4.73, 18.752], [-5.768, 2.398, 19.182], [-4.564, -3.131, 21.875], [-5.381, 1.029, 21.75], [-6.187, -1.322, 20.855], [-0.52, 1.981, 21.881], [-1.31, -0.365, 20.878], [-6.983, 2.908, 21.844], [-1.312, 6.199, 21.783], [-2.116, 3.85, 21.878], [-2.932, 1.514, 21.752], [-3.765, -0.819, 21.86], [-3.751, 5.772, 21.881], [-4.53, 3.444, 21.278]]}}, {"contact_face": "(0001)", "contact_strains_percent": [6.7, 6.7], "area_angstrom2": 27.3, "formula": "O27Zn57", "electron_barrier_eV": 0.18, "hole_barrier_eV": 2.32, "interface_energy_J_per_m2": 0.94, "rough_electron_barrier_at_the_opposite_face_eV": -0.21, "k_mesh": [6, 6, 1], "largest_force_eV_per_angstrom": 0.046, "relaxation_settled": true, "thickest_mixed_layer_angstrom": 0.0, "contact_atoms": 30, "contact_atoms_over_3.6_angstrom_from_the_semiconductors": 23, "structure_from_the_learned_potential": {"lattice_angstrom": [[0.0, 5.61, 0.0], [-4.858, -2.805, 0.0], [-2.293, 1.124, 40.256]], "species": ["Zn", "Zn", "Zn", "Zn", "Zn", "Zn", "O", "O", "O", "Zn", "Zn", "Zn", "O", "O", "O", "Zn", "Zn", "Zn", "O", "O", "O", "Zn", "Zn", "Zn", "O", "O", "O", "Zn", "Zn", "Zn", "O", "O", "O", "Zn", "Zn", "Zn", "O", "O", "O", "Zn", "Zn", "Zn", "O", "O", "O", "Zn", "Zn", "Zn", "O", "O", "O", "Zn", "Zn", "Zn", "O", "O", "O", "Zn", "Zn", "Zn", "Zn", "Zn", "Zn", "Zn", "Zn", "Zn", "Zn", "Zn", "Zn", "Zn", "Zn", "Zn", "Zn", "Zn", "Zn", "Zn", "Zn", "Zn", "Zn", "Zn", "Zn", "Zn", "Zn", "Zn"], "cartesian_positions_angstrom": [[-2.896, 3.616, -14.424], [-2.031, 0.845, -14.415], [-4.755, 1.251, -14.399], [-0.068, 0.306, -12.745], [-1.345, 2.719, -12.71], [-3.454, -0.209, -12.673], [-0.005, 0.015, -10.79], [-1.605, 2.802, -10.769], [-3.247, -0.012, -10.748], [-3.244, 1.876, -10.152], [-1.609, 4.674, -10.128], [-0.006, 1.86, -10.06], [-3.238, 1.872, -8.186], [-1.616, 4.675, -8.169], [-4.858, -0.936, -8.123], [-3.228, 0.009, -7.508], [-1.632, 2.809, -7.503], [-4.854, 2.792, -7.499], [-3.237, 0.003, -5.546], [0.001, -0.001, -5.54], [-1.622, 2.807, -5.543], [0.0, 1.871, -4.9], [-1.621, 4.675, -4.895], [-3.239, 1.869, -4.893], [0.0, 1.87, -2.929], [-1.619, 4.675, -2.929], [-3.239, 1.87, -2.929], [-3.239, 0.0, -2.296], [0.0, 0.0, -2.296], [-1.619, 2.805, -2.296], [-3.239, 0.0, -0.316], [0.0, 0.0, -0.316], [-1.619, 2.805, -0.316], [0.0, 1.87, 0.316], [-1.619, 4.675, 0.316], [-3.239, 1.87, 0.316], [0.0, 1.87, 2.296], [-1.619, 4.675, 2.296], [-3.239, 1.87, 2.296], [-3.239, 0.0, 2.929], [0.0, 0.0, 2.929], [-1.619, 2.805, 2.929], [-3.242, -0.001, 4.91], [-0.001, 0.003, 4.91], [-1.617, 2.804, 4.91], [-0.001, 1.869, 5.533], [-1.62, 4.674, 5.517], [-3.24, 1.869, 5.515], [-3.239, 1.869, 7.502], [-1.62, -0.936, 7.504], [-4.859, -0.936, 7.526], [-4.858, 2.794, 8.114], [-1.629, 2.807, 8.114], [-3.232, 0.004, 8.114], [-4.858, 2.785, 10.108], [-1.64, 2.809, 10.109], [-3.227, 0.01, 10.109], [-0.003, 1.867, 10.703], [-1.623, -0.938, 10.823], [-3.243, 1.868, 10.839], [-2.363, 0.464, 13.088], [-2.47, 3.314, 13.089], [-0.029, 4.604, 13.09], [-4.858, -0.947, 13.26], [-3.237, 1.853, 15.289], [-0.802, 0.431, 15.308], [-3.226, -0.936, 15.309], [-0.83, 3.263, 15.309], [-2.434, 3.253, 17.416], [-4.859, 1.847, 17.414], [-2.426, 0.453, 17.412], [-4.86, -0.954, 17.412], [-3.232, -0.953, 19.507], [-0.81, 0.448, 19.515], [-3.254, 1.853, 19.509], [-0.806, 3.241, 19.513], [-2.421, 3.254, 21.596], [-4.875, 1.838, 21.62], [-2.437, 0.444, 21.601], [-4.857, -0.951, 21.617], [-3.338, -1.026, 23.725], [-0.829, 0.437, 23.754], [-3.121, 1.833, 23.689], [-0.887, 3.368, 23.807]]}, "structure_relaxed_in_r2scan": {"lattice_angstrom": [[0.0, 5.61, 0.0], [-4.858, -2.805, 0.0], [-2.426, 1.29, 40.271]], "species": ["Zn", "Zn", "Zn", "Zn", "Zn", "Zn", "O", "O", "O", "Zn", "Zn", "Zn", "O", "O", "O", "Zn", "Zn", "Zn", "O", "O", "O", "Zn", "Zn", "Zn", "O", "O", "O", "Zn", "Zn", "Zn", "O", "O", "O", "Zn", "Zn", "Zn", "O", "O", "O", "Zn", "Zn", "Zn", "O", "O", "O", "Zn", "Zn", "Zn", "O", "O", "O", "Zn", "Zn", "Zn", "O", "O", "O", "Zn", "Zn", "Zn", "Zn", "Zn", "Zn", "Zn", "Zn", "Zn", "Zn", "Zn", "Zn", "Zn", "Zn", "Zn", "Zn", "Zn", "Zn", "Zn", "Zn", "Zn", "Zn", "Zn", "Zn", "Zn", "Zn", "Zn"], "cartesian_positions_angstrom": [[-2.92, 3.506, -14.403], [-2.039, 0.854, -14.39], [-4.782, 1.368, -14.391], [-0.1, 0.356, -12.71], [-1.305, 2.742, -12.701], [-3.494, -0.218, -12.714], [-0.012, 0.025, -10.771], [-1.607, 2.816, -10.761], [-3.25, -0.005, -10.769], [-3.245, 1.878, -10.174], [-1.622, 4.687, -10.133], [-0.002, 1.878, -10.061], [-3.241, 1.874, -8.19], [-1.62, 4.68, -8.163], [-4.859, -0.931, -8.118], [-3.23, 0.016, -7.512], [-1.636, 2.812, -7.512], [-4.854, 2.795, -7.51], [-3.238, 0.005, -5.543], [0.0, -0.0, -5.541], [-1.623, 2.808, -5.543], [-0.001, 1.872, -4.907], [-1.621, 4.677, -4.902], [-3.24, 1.872, -4.899], [0.0, 1.87, -2.929], [-1.619, 4.675, -2.929], [-3.239, 1.87, -2.929], [-3.239, 0.0, -2.296], [0.0, 0.0, -2.296], [-1.619, 2.805, -2.296], [-3.239, 0.0, -0.316], [0.0, 0.0, -0.316], [-1.619, 2.805, -0.316], [0.0, 1.87, 0.316], [-1.619, 4.675, 0.316], [-3.239, 1.87, 0.316], [0.0, 1.87, 2.296], [-1.619, 4.675, 2.296], [-3.239, 1.87, 2.296], [-3.239, 0.0, 2.929], [0.0, 0.0, 2.929], [-1.619, 2.805, 2.929], [-3.241, -0.002, 4.904], [-0.0, 0.003, 4.904], [-1.616, 2.803, 4.904], [0.0, 1.87, 5.539], [-1.619, 4.674, 5.523], [-3.239, 1.869, 5.521], [-3.238, 1.868, 7.495], [-1.619, -0.936, 7.498], [-4.857, -0.936, 7.52], [-4.857, 2.794, 8.127], [-1.628, 2.808, 8.128], [-3.229, 0.005, 8.129], [-4.853, 2.785, 10.102], [-1.633, 2.809, 10.103], [-3.221, 0.008, 10.105], [0.003, 1.868, 10.722], [-1.615, -0.938, 10.838], [-3.236, 1.868, 10.84], [-2.368, 0.459, 13.101], [-2.453, 3.309, 13.102], [-0.029, 4.61, 13.096], [-4.854, -0.952, 13.243], [-3.24, 1.844, 15.309], [-0.795, 0.428, 15.306], [-3.226, -0.939, 15.31], [-0.831, 3.254, 15.315], [-2.426, 3.242, 17.426], [-4.859, 1.847, 17.421], [-2.427, 0.449, 17.423], [-4.853, -0.952, 17.415], [-3.23, -0.959, 19.518], [-0.802, 0.446, 19.512], [-3.251, 1.853, 19.518], [-0.807, 3.243, 19.518], [-2.434, 3.248, 21.616], [-4.876, 1.819, 21.618], [-2.425, 0.466, 21.607], [-4.834, -0.968, 21.612], [-3.314, -1.033, 23.748], [-0.819, 0.431, 23.75], [-3.148, 1.802, 23.748], [-0.858, 3.346, 23.788]]}}, {"contact_face": "(0001)", "contact_strains_percent": [-6.9, -6.9], "area_angstrom2": 36.3, "formula": "O36Zn78", "electron_barrier_eV": -0.23, "hole_barrier_eV": 2.73, "interface_energy_J_per_m2": 0.45, "rough_electron_barrier_at_the_opposite_face_eV": 0.15, "k_mesh": [6, 6, 1], "largest_force_eV_per_angstrom": 0.076, "relaxation_settled": true, "thickest_mixed_layer_angstrom": 0.0, "contact_atoms": 42, "contact_atoms_over_3.6_angstrom_from_the_semiconductors": 31, "structure_from_the_learned_potential": {"lattice_angstrom": [[6.478, 0.0, 0.0], [-3.239, 5.61, 0.0], [-0.772, -1.095, 40.749]], "species": ["Zn", "Zn", "Zn", "Zn", "Zn", "Zn", "Zn", "Zn", "Zn", "Zn", "Zn", "Zn", "Zn", "Zn", "O", "O", "O", "O", "Zn", "Zn", "Zn", "Zn", "O", "O", "O", "O", "Zn", "Zn", "Zn", "Zn", "O", "O", "O", "O", "Zn", "Zn", "Zn", "Zn", "O", "O", "O", "O", "Zn", "Zn", "Zn", "Zn", "O", "O", "O", "O", "Zn", "Zn", "Zn", "Zn", "O", "O", "O", "O", "Zn", "Zn", "Zn", "Zn", "O", "O", "O", "O", "Zn", "Zn", "Zn", "Zn", "Zn", "O", "O", "Zn", "O", "O", "Zn", "Zn", "Zn", "O", "Zn", "O", "O", "O", "Zn", "Zn", "Zn", "Zn", "Zn", "Zn", "Zn", "Zn", "Zn", "Zn", "Zn", "Zn", "Zn", "Zn", "Zn", "Zn", "Zn", "Zn", "Zn", "Zn", "Zn", "Zn", "Zn", "Zn", "Zn", "Zn", "Zn", "Zn", "Zn", "Zn"], "cartesian_positions_angstrom": [[2.017, 1.115, -17.177], [-0.494, 1.554, -16.735], [-0.849, 4.214, -16.748], [3.848, 2.61, -15.756], [4.209, 0.11, -15.429], [3.489, 5.06, -15.478], [1.423, 3.282, -15.764], [-0.438, 1.665, -14.084], [2.121, 1.181, -14.215], [-0.721, 4.188, -14.097], [3.299, 5.209, -12.74], [1.577, 3.15, -12.731], [3.866, 0.13, -12.646], [4.244, 2.773, -12.69], [4.779, 2.799, -10.765], [-3.176, 5.59, -10.784], [3.319, 0.028, -10.754], [1.548, 2.824, -10.757], [-0.063, 1.857, -10.172], [-1.541, 4.67, -10.144], [3.155, 1.881, -10.08], [1.679, 4.674, -10.062], [-0.017, 1.864, -8.19], [-1.597, 4.677, -8.175], [3.217, 1.872, -8.13], [1.634, 4.676, -8.12], [4.852, 2.806, -7.521], [-3.21, 5.615, -7.512], [1.586, 2.797, -7.5], [0.007, 5.61, -7.495], [0.007, 0.002, -5.545], [4.856, 2.807, -5.55], [0.001, 5.611, -5.534], [1.612, 2.805, -5.537], [1.624, 4.676, -4.902], [3.236, 1.873, -4.902], [-1.618, 4.672, -4.898], [-0.008, 1.869, -4.898], [1.619, 4.675, -2.929], [3.239, 1.87, -2.929], [-1.619, 4.675, -2.929], [0.0, 1.87, -2.929], [0.0, 0.0, -2.296], [4.858, 2.805, -2.296], [0.0, 5.61, -2.296], [1.619, 2.805, -2.296], [0.0, 0.0, -0.316], [4.858, 2.805, -0.316], [0.0, 5.61, -0.316], [1.619, 2.805, -0.316], [1.619, 4.675, 0.316], [3.239, 1.87, 0.316], [-1.619, 4.675, 0.316], [0.0, 1.87, 0.316], [1.619, 4.675, 2.296], [3.239, 1.87, 2.296], [-1.619, 4.675, 2.296], [0.0, 1.87, 2.296], [0.0, 0.0, 2.929], [4.858, 2.805, 2.929], [0.0, 5.61, 2.929], [1.619, 2.805, 2.929], [-0.004, 0.0, 4.917], [4.855, 2.807, 4.919], [-0.0, 5.61, 4.917], [1.622, 2.809, 4.919], [1.617, 4.677, 5.528], [3.237, 1.866, 5.521], [-1.622, 4.678, 5.52], [0.0, 1.871, 5.513], [4.857, 2.808, 8.079], [1.616, 4.68, 7.527], [0.002, 1.876, 7.507], [-0.005, 5.604, 8.13], [3.241, 1.858, 7.519], [-1.624, 4.685, 7.52], [1.623, 2.804, 8.102], [6.472, 0.012, 8.113], [3.239, 1.858, 10.746], [-0.027, 5.595, 10.157], [-1.66, 4.674, 10.756], [1.636, 2.79, 10.103], [6.47, 0.03, 10.118], [4.846, 2.818, 10.082], [-0.001, 1.9, 10.787], [1.63, 4.654, 10.795], [4.834, 2.683, 12.868], [0.7, 3.445, 13.006], [4.318, 0.259, 13.06], [0.252, 1.075, 13.332], [-1.144, 4.982, 13.944], [2.998, 4.292, 13.181], [2.59, 1.849, 13.725], [-0.456, 2.788, 15.476], [5.619, 0.291, 15.563], [0.258, 4.99, 16.677], [2.001, 3.483, 15.611], [1.482, 1.108, 16.103], [-2.21, 4.315, 16.405], [3.858, 1.863, 16.395], [-1.021, 4.297, 19.129], [1.372, 5.015, 19.244], [2.757, 1.064, 18.667], [0.764, 2.761, 18.19], [0.282, 0.328, 18.326], [5.162, 1.839, 19.65], [3.232, 3.432, 18.545], [-0.044, 2.049, 22.187], [1.95, 2.999, 20.928], [0.212, 4.534, 22.406], [1.652, 0.505, 20.935], [-2.07, 3.695, 21.425], [5.69, -0.25, 21.546], [3.689, 1.45, 22.172]]}, "structure_relaxed_in_r2scan": {"lattice_angstrom": [[6.478, 0.0, 0.0], [-3.239, 5.61, 0.0], [-0.768, -1.076, 40.752]], "species": ["Zn", "Zn", "Zn", "Zn", "Zn", "Zn", "Zn", "Zn", "Zn", "Zn", "Zn", "Zn", "Zn", "Zn", "O", "O", "O", "O", "Zn", "Zn", "Zn", "Zn", "O", "O", "O", "O", "Zn", "Zn", "Zn", "Zn", "O", "O", "O", "O", "Zn", "Zn", "Zn", "Zn", "O", "O", "O", "O", "Zn", "Zn", "Zn", "Zn", "O", "O", "O", "O", "Zn", "Zn", "Zn", "Zn", "O", "O", "O", "O", "Zn", "Zn", "Zn", "Zn", "O", "O", "O", "O", "Zn", "Zn", "Zn", "Zn", "Zn", "O", "O", "Zn", "O", "O", "Zn", "Zn", "Zn", "O", "Zn", "O", "O", "O", "Zn", "Zn", "Zn", "Zn", "Zn", "Zn", "Zn", "Zn", "Zn", "Zn", "Zn", "Zn", "Zn", "Zn", "Zn", "Zn", "Zn", "Zn", "Zn", "Zn", "Zn", "Zn", "Zn", "Zn", "Zn", "Zn", "Zn", "Zn", "Zn", "Zn"], "cartesian_positions_angstrom": [[2.092, 1.156, -17.203], [-0.478, 1.532, -16.761], [-0.832, 4.226, -16.747], [3.88, 2.629, -15.694], [4.174, 0.106, -15.456], [3.538, 5.103, -15.426], [1.409, 3.239, -15.73], [-0.48, 1.67, -14.051], [2.167, 1.227, -14.056], [-0.781, 4.217, -14.028], [3.331, 5.221, -12.725], [1.494, 3.218, -12.703], [3.948, 0.111, -12.642], [4.117, 2.737, -12.691], [4.765, 2.793, -10.772], [-3.161, 5.584, -10.761], [3.342, 0.027, -10.736], [1.532, 2.831, -10.721], [-0.081, 1.854, -10.184], [-1.519, 4.662, -10.161], [3.14, 1.879, -10.086], [1.693, 4.676, -10.043], [-0.024, 1.862, -8.18], [-1.591, 4.672, -8.172], [3.213, 1.874, -8.123], [1.641, 4.677, -8.095], [4.849, 2.805, -7.526], [-3.198, 5.615, -7.516], [1.581, 2.794, -7.506], [0.01, 5.612, -7.499], [0.008, 0.002, -5.538], [4.853, 2.806, -5.545], [0.002, 5.612, -5.526], [1.608, 2.804, -5.53], [1.625, 4.677, -4.91], [3.233, 1.875, -4.908], [-1.617, 4.673, -4.904], [-0.011, 1.87, -4.904], [1.619, 4.675, -2.929], [3.239, 1.87, -2.929], [-1.619, 4.675, -2.929], [0.0, 1.87, -2.929], [0.0, 0.0, -2.296], [4.858, 2.805, -2.296], [0.0, 5.61, -2.296], [1.619, 2.805, -2.296], [0.0, 0.0, -0.316], [4.858, 2.805, -0.316], [0.0, 5.61, -0.316], [1.619, 2.805, -0.316], [1.619, 4.675, 0.316], [3.239, 1.87, 0.316], [-1.619, 4.675, 0.316], [0.0, 1.87, 0.316], [1.619, 4.675, 2.296], [3.239, 1.87, 2.296], [-1.619, 4.675, 2.296], [0.0, 1.87, 2.296], [0.0, 0.0, 2.929], [4.858, 2.805, 2.929], [0.0, 5.61, 2.929], [1.619, 2.805, 2.929], [-0.012, -0.001, 4.91], [4.848, 2.806, 4.912], [-0.009, 5.607, 4.908], [1.614, 2.808, 4.912], [1.608, 4.678, 5.536], [3.23, 1.865, 5.525], [-1.63, 4.678, 5.525], [-0.007, 1.87, 5.519], [4.841, 2.802, 8.098], [1.595, 4.678, 7.525], [-0.013, 1.866, 7.502], [-0.03, 5.596, 8.158], [3.223, 1.849, 7.51], [-1.644, 4.677, 7.51], [1.608, 2.799, 8.11], [6.458, 0.002, 8.14], [3.21, 1.845, 10.744], [-0.079, 5.576, 10.166], [-1.71, 4.643, 10.826], [1.61, 2.782, 10.094], [6.426, 0.011, 10.129], [4.817, 2.793, 10.082], [-0.026, 1.885, 10.794], [1.578, 4.648, 10.81], [4.816, 2.624, 12.894], [0.681, 3.406, 12.994], [4.342, 0.207, 13.17], [0.232, 1.024, 13.303], [-1.163, 4.946, 13.849], [2.998, 4.235, 13.138], [2.553, 1.796, 13.682], [-0.453, 2.782, 15.488], [5.645, 0.283, 15.628], [0.252, 4.997, 16.686], [2.017, 3.484, 15.603], [1.51, 1.102, 16.078], [-2.201, 4.32, 16.369], [3.869, 1.869, 16.419], [-0.96, 4.328, 19.134], [1.416, 5.062, 19.195], [2.792, 1.113, 18.675], [0.804, 2.771, 18.139], [0.348, 0.342, 18.307], [5.274, 1.86, 19.713], [3.296, 3.464, 18.562], [0.018, 2.092, 22.224], [1.996, 3.044, 20.89], [0.27, 4.585, 22.299], [1.694, 0.555, 20.912], [-2.028, 3.724, 21.42], [5.723, -0.174, 21.497], [3.665, 1.524, 22.256]]}}, {"contact_face": "(10-10)", "contact_strains_percent": [6.7, 1.5], "area_angstrom2": 27.3, "formula": "O27Zn49", "electron_barrier_eV": 0.17, "hole_barrier_eV": 2.32, "interface_energy_J_per_m2": 0.72, "rough_electron_barrier_at_the_opposite_face_eV": -0.22, "k_mesh": [6, 6, 1], "largest_force_eV_per_angstrom": 0.084, "relaxation_settled": true, "thickest_mixed_layer_angstrom": 0.0, "contact_atoms": 22, "contact_atoms_over_3.6_angstrom_from_the_semiconductors": 15, "structure_from_the_learned_potential": {"lattice_angstrom": [[0.0, 5.61, 0.0], [-4.858, -2.805, 0.0], [2.926, 3.262, 36.082]], "species": ["Zn", "Zn", "Zn", "Zn", "Zn", "Zn", "O", "O", "O", "Zn", "Zn", "Zn", "O", "O", "O", "Zn", "Zn", "Zn", "O", "O", "O", "Zn", "Zn", "Zn", "O", "O", "O", "Zn", "Zn", "Zn", "O", "O", "O", "Zn", "Zn", "Zn", "O", "O", "O", "Zn", "Zn", "Zn", "O", "O", "O", "Zn", "Zn", "Zn", "O", "O", "O", "Zn", "Zn", "Zn", "O", "O", "O", "Zn", "Zn", "Zn", "Zn", "Zn", "Zn", "Zn", "Zn", "Zn", "Zn", "Zn", "Zn", "Zn", "Zn", "Zn", "Zn", "Zn", "Zn", "Zn"], "cartesian_positions_angstrom": [[-3.485, 3.397, -14.408], [-1.462, 1.273, -14.426], [-4.61, 0.93, -14.398], [-1.564, 3.063, -12.7], [-3.014, -0.182, -12.783], [-0.276, -0.072, -12.65], [-3.227, -0.01, -10.81], [-1.614, 2.818, -10.763], [-0.012, -0.002, -10.735], [-3.232, 1.854, -10.149], [0.013, 1.883, -10.129], [-1.638, 4.676, -10.064], [-3.235, 1.867, -8.184], [-4.853, -0.931, -8.17], [-1.621, 4.676, -8.126], [-4.845, 2.809, -7.511], [-1.62, 2.792, -7.505], [-3.246, 0.009, -7.496], [-3.24, 0.003, -5.538], [0.003, 0.002, -5.548], [-1.62, 2.804, -5.544], [-0.001, 1.869, -4.895], [-1.617, 4.675, -4.9], [-3.24, 1.872, -4.894], [0.0, 1.87, -2.929], [-1.619, 4.675, -2.929], [-3.239, 1.87, -2.929], [-3.239, 0.0, -2.296], [0.0, 0.0, -2.296], [-1.619, 2.805, -2.296], [-3.239, 0.0, -0.316], [0.0, 0.0, -0.316], [-1.619, 2.805, -0.316], [0.0, 1.87, 0.316], [-1.619, 4.675, 0.316], [-3.239, 1.87, 0.316], [0.0, 1.87, 2.296], [-1.619, 4.675, 2.296], [-3.239, 1.87, 2.296], [-3.239, 0.0, 2.929], [0.0, 0.0, 2.929], [-1.619, 2.805, 2.929], [-3.24, 0.005, 4.912], [0.002, -0.002, 4.911], [-1.624, 2.804, 4.911], [-0.002, 1.87, 5.518], [-1.621, 4.674, 5.52], [-3.241, 1.87, 5.536], [-0.003, 1.869, 7.506], [-1.622, 4.675, 7.509], [-3.241, 1.87, 7.53], [-3.243, -0.01, 8.118], [-1.613, 2.808, 8.119], [-0.011, 0.005, 8.118], [-3.248, -0.018, 10.112], [-1.608, 2.811, 10.114], [-0.019, 0.011, 10.113], [-3.245, 1.868, 10.712], [-1.627, -0.935, 10.825], [-4.864, -0.938, 10.84], [-3.226, -1.011, 13.086], [-0.891, 0.45, 13.087], [-0.779, 3.304, 13.082], [-3.249, 1.848, 13.254], [-4.878, 1.862, 15.309], [-4.876, -0.979, 15.294], [-2.455, 0.43, 15.313], [-2.416, 3.256, 15.297], [-0.846, 0.42, 17.437], [-0.824, 3.247, 17.405], [-3.239, -0.962, 17.412], [-3.247, 1.836, 17.431], [0.035, 1.917, 19.46], [-0.071, 4.614, 19.595], [-2.416, 0.354, 19.661], [-2.514, 3.183, 19.542]]}, "structure_relaxed_in_r2scan": {"lattice_angstrom": [[0.0, 5.61, 0.0], [-4.858, -2.805, 0.0], [3.044, 3.046, 36.113]], "species": ["Zn", "Zn", "Zn", "Zn", "Zn", "Zn", "O", "O", "O", "Zn", "Zn", "Zn", "O", "O", "O", "Zn", "Zn", "Zn", "O", "O", "O", "Zn", "Zn", "Zn", "O", "O", "O", "Zn", "Zn", "Zn", "O", "O", "O", "Zn", "Zn", "Zn", "O", "O", "O", "Zn", "Zn", "Zn", "O", "O", "O", "Zn", "Zn", "Zn", "O", "O", "O", "Zn", "Zn", "Zn", "O", "O", "O", "Zn", "Zn", "Zn", "Zn", "Zn", "Zn", "Zn", "Zn", "Zn", "Zn", "Zn", "Zn", "Zn", "Zn", "Zn", "Zn", "Zn", "Zn", "Zn"], "cartesian_positions_angstrom": [[-3.536, 3.405, -14.407], [-1.556, 1.315, -14.419], [-4.474, 0.797, -14.387], [-1.544, 3.106, -12.707], [-2.978, -0.239, -12.72], [-0.316, -0.131, -12.688], [-3.227, -0.022, -10.773], [-1.611, 2.808, -10.764], [-0.012, -0.008, -10.755], [-3.235, 1.856, -10.163], [0.005, 1.866, -10.133], [-1.622, 4.665, -10.06], [-3.238, 1.864, -8.183], [-4.857, -0.938, -8.163], [-1.62, 4.67, -8.118], [-4.844, 2.804, -7.512], [-1.623, 2.787, -7.51], [-3.248, 0.006, -7.506], [-3.242, 0.001, -5.538], [0.002, -0.001, -5.543], [-1.621, 2.801, -5.541], [-0.001, 1.868, -4.901], [-1.62, 4.673, -4.906], [-3.24, 1.869, -4.899], [0.0, 1.87, -2.929], [-1.619, 4.675, -2.929], [-3.239, 1.87, -2.929], [-3.239, 0.0, -2.296], [0.0, 0.0, -2.296], [-1.619, 2.805, -2.296], [-3.239, 0.0, -0.316], [0.0, 0.0, -0.316], [-1.619, 2.805, -0.316], [0.0, 1.87, 0.316], [-1.619, 4.675, 0.316], [-3.239, 1.87, 0.316], [0.0, 1.87, 2.296], [-1.619, 4.675, 2.296], [-3.239, 1.87, 2.296], [-3.239, 0.0, 2.929], [0.0, 0.0, 2.929], [-1.619, 2.805, 2.929], [-3.241, 0.004, 4.905], [0.0, -0.002, 4.905], [-1.625, 2.804, 4.905], [-0.002, 1.87, 5.521], [-1.622, 4.675, 5.523], [-3.241, 1.87, 5.541], [-0.005, 1.87, 7.496], [-1.624, 4.674, 7.499], [-3.243, 1.87, 7.523], [-3.244, -0.012, 8.129], [-1.613, 2.81, 8.13], [-0.014, 0.007, 8.128], [-3.249, -0.018, 10.105], [-1.61, 2.812, 10.108], [-0.021, 0.012, 10.104], [-3.247, 1.87, 10.71], [-1.626, -0.932, 10.84], [-4.866, -0.936, 10.85], [-3.229, -0.997, 13.099], [-0.877, 0.451, 13.109], [-0.792, 3.303, 13.096], [-3.259, 1.855, 13.25], [-4.892, 1.867, 15.313], [-4.88, -0.979, 15.319], [-2.468, 0.44, 15.307], [-2.419, 3.262, 15.302], [-0.861, 0.432, 17.44], [-0.82, 3.249, 17.431], [-3.257, -0.943, 17.429], [-3.257, 1.872, 17.419], [-0.004, 1.917, 19.5], [-0.036, 4.652, 19.598], [-2.404, 0.37, 19.648], [-2.531, 3.226, 19.547]]}}], "notes_on_the_results": {"notes": ["at electron barriers under 0.37 eV the Fermi level is inside r²SCAN's own conduction band, whose electrons may hold the barrier up", "in cells 3 and 4 the thin contact has sheared, changed its structure or lost its order, as most atoms in its middle have left its crystal's sites, and the interface energy includes what that gained", "the learned potential has this contact's own cell up to 12% from r²SCAN's, so its choice of cells, and the strain energy that the interface energy rests on, are less sure"]}, "run_times": ["structure search with the learned potential PET-MAD, 4 runs (76 to 198 atoms): 369 to 1,043 s each on 16 vCPUs (AMD EPYC, Intel Xeon).", "r²SCAN relaxation in our DFT code, 4 runs (76 to 198 atoms): 90 to 290 s each on 16 vCPUs (AMD EPYC, Intel Xeon).", "r²SCAN single point in our DFT code (198 atoms): 520 s on 60 vCPUs (AMD EPYC).", "r²SCAN single point in our DFT code, 3 runs (76 to 114 atoms): 79 to 231 s each on 16 vCPUs (AMD EPYC, Intel Xeon)."]}